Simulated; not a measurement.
{"formula": "Tl3Cd2PaSe6", "space_group": "C2/m", "property": "relaxed structure and formation energy", "method": {"name": "r²SCAN+rVV10", "program": "dft", "known_error": "On compounds of Pa to Cm in our tests, with or without rVV10, it missed over 50 measured formation enthalpies by 0.07 to 0.08 eV per atom and 147 volumes by 2.2% on average. Its competing phases and elements may have used any of our builds. Put on one zero, their energies agreed within 0.13 meV per atom in nine of ten, but about one magnetic run in fifty ended in another state."}, "notes": ["A learned potential took the relaxation's first steps, and DFT finished it. No distortion of lower symmetry was looked for, except any that an order of spins or orbitals brings, so the crystal may be unstable against one.", "The values with spin–orbit coupling rest on a further run, with no atom moved. All the others leave it out. With Pa to Cm we haven't tested the coupling's effect on the formation energy against measurement, and it can differ much between functionals and between programs.", "The hull is built from a list of measured and predicted phases of these elements, in the same method. Most of those were relaxed by a learned potential and then loosely by DFT, which in a few left the potential's cell as it was.", "In our tests the cohesive energies of Th to Cm missed by up to 1 eV per atom.", "Without spin–orbit coupling, which lowers free atoms of Tl, Pb, Bi and Po, the cohesive energy is too high.", "A label such as Tl1 counts that element's sites, in the structure's order.", "Our list of phases has no other structure of this formula, so none was compared.", "Few compounds of Pa have been made, so a missing competing phase is likelier than usual.", "Protactinium has no stable isotope, so this crystal is radioactive.", "The gap in r²SCAN+rVV10 is typically 20 to 30% too narrow, by our tests.", "With spin–orbit coupling a gap in r²SCAN+rVV10 is usually too narrow, so it needn't be nearer the real one than the gap without."], "values": {"formation_energy_eV_per_atom": -0.882, "energy_above_hull_meV_per_atom": 0, "cohesive_energy_eV_per_atom": 3.61, "band_gap_eV": 1.38, "gap_is_direct": false, "least_direct_gap_eV": 1.42, "density_g_per_cm3": 7.8, "volume_Å3_per_atom": 27.39, "magnetic_order": "none", "formation_energy_with_spin_orbit_eV_per_atom": -0.853, "band_gap_with_spin_orbit_eV": 1.22, "least_direct_gap_with_spin_orbit_eV": 1.22, "dimensions_of_bonding": 3, "is_polar": false, "nearest_neighbours_Å": {"Pa–Se": 2.79, "Cd–Se": 2.83, "Tl–Se": 3.23}, "neighbours": {"Tl1": "6 Se (4 at 3.24 and 2 at 3.27 Å) [TlSe₆ octahedron, angles 75 to 105°]", "Tl2": "6 Se (2 at 3.23, 2 at 3.24 and 2 at 3.29 Å) [TlSe₆ octahedron, angles 75 to 104°]", "Cd": "6 Se (2 at 2.83, 2 at 2.86 and 2 at 2.87 Å) [CdSe₆ octahedron]", "Pa": "6 Se at 2.79 Å [PaSe₆ octahedron]", "Se1": "1 Pa at 2.79 Å, 2 Cd at 2.87 Å and 3 Tl (2 at 3.23 and 1 at 3.27 Å)", "Se2": "1 Pa at 2.79 Å, 2 Cd at 2.83 and 2.86 Å and 3 Tl (2 at 3.24 and 1 at 3.29 Å)"}, "lowest_mixture_of_other_formulas": [{"formula": "Tl3PaSe4", "space_group": "Cmmm", "share_of_atoms": 0.667, "formation_energy_eV_per_atom": -0.936, "structure_is_from": "Alexandria"}, {"formula": "CdSe", "space_group": "P6_3mc", "share_of_atoms": 0.333, "formation_energy_eV_per_atom": -0.726, "structure_is_from": "the Materials Project"}], "energy_above_that_mixture_meV_per_atom": -16}, "structure": {"cell": {"a": 6.98, "b": 12.127, "c": 8.098, "beta": 106.48}, "sites": [["Tl", "2a", 0, 0, 0], ["Tl", "4g", 0, 0.3318, 0], ["Cd", "4h", 0, 0.1662, 0.5], ["Pa", "2d", 0, 0.5, 0.5], ["Se", "4i", 0.2448, 0, 0.7105], ["Se", "8j", 0.2326, 0.3372, 0.706]], "relaxed_in": "r²SCAN+rVV10", "before_relaxation": {"source": "a calculated one from the Alexandria database", "space_group": "C2/m", "cell": {"a": 7.089, "b": 12.34, "c": 8.158, "beta": 106.56}, "sites": [["Tl", "2a", 0, 0, 0], ["Tl", "4g", 0, 0.3324, 0], ["Cd", "4h", 0, 0.1664, 0.5], ["Pa", "2d", 0, 0.5, 0.5], ["Se", "4i", 0.2476, 0, 0.7106], ["Se", "8j", 0.2316, 0.3385, 0.7054]]}}, "notes_on_the_results": {"notes": ["Through its 6 Se, each Tl shares edges with 6 Tl, 4 Cd and 2 Pa, and corners with 4 Cd and 2 Pa. Through its 6 Se, Cd shares edges with 6 Tl, 3 Cd and 3 Pa, and corners with 6 Tl. Through its 6 Se, Pa shares edges with 6 Tl and 6 Cd, and corners with 6 Tl.", "The formation energy is relative to hcp Tl, hcp Cd, tetragonal Pa and trigonal Se.", "No moments survive from a start with parallel spins.", "The band gap is indirect, from the zone-boundary point k = (0, 0, 0.5) to the zone-boundary point k = (0, 1, 0). The least direct gap lies at the zone-boundary point k = (0, 0, 0.5). Here k is in the reciprocal axes of the conventional cell."]}, "run_times": {"relaxation_and_ground_state": ["The learned potential PET-MAD, first guess at the structure, which DFT may not use (12 atoms): 16 s on 4 vCPUs (AMD EPYC).", "r²SCAN+rVV10 single point, 2 runs (12 atoms): 14 s (3×3×3 k-mesh) and 26 s (30 k-points, spin-polarised) on 4 vCPUs (Intel Xeon).", "r²SCAN+rVV10 relaxation, 2 runs (12 atoms): 12 s (30 k-points, 5 steps) and 25 s (108 k-points, 2 steps) on 16 vCPUs (Intel Xeon).", "r²SCAN+rVV10 single point with band energies, 2 runs (12 atoms, 30 k-points): 10 s (bands at 48 k-points) and 12 s (bands at 77 k-points) on 16 vCPUs (Intel Xeon).", "r²SCAN+rVV10+SOC single point with band energies, 2 runs (12 atoms, 3×3×3 k-mesh): 19 s (bands at 10 k-points) and 23 s (with a search for the band edges over many further k-points) on 16 vCPUs (Intel Xeon).", "Together these used 31 vCPU-minutes."]}}